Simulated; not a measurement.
{"formula": "Sr4BiI5", "space_group": "C2/m", "property": "point defect", "of": {"defect": "Bi vacancy"}, "method": {"name": "DD-RSH-CAM supercell at one k-point, with the atoms held where r²SCAN+rVV10 left them after a search in PBEsol, and corrected for its size", "program": "VASP 6.6.1, with our DFT code for the band gap and the permittivities, and pydefect 0.10.1 for the correction", "known_error": "Seven anion vacancies' levels were 0.2 eV from measured ones on average."}, "notes": ["Charges from +3 to +1 were calculated, in a supercell of 50 atoms whose images lie 12.5 Å apart. There, at one mean-value k-point, away from Γ, VASP relaxed eight defect structures with PBEsol, and then, with r²SCAN+rVV10, the best at each charge that the defect held. A relaxation stops, often at its first step in the second functional, once it is predicted to gain under 4 meV more in the first or 8 meV in the second, and that gain is counted. One that runs out of steps may have up to 50 meV left. The size correction (after Kumagai and Oba) uses a static permittivity of 6.2 to 8.0 by axis.", "Only the nearest neighbours are listed, so longer bonds may be left out.", "A shallow level's depth isn't the hybrid's own, since the model takes its mass and permittivity from the study in r²SCAN.", "The remaining notes are on the crystal's structure and ground state.", "Without spin–orbit coupling, the gap in r²SCAN+rVV10 of a compound of Pb, Bi or Po can be far wider than the real one, as it is in PbTe and Bi₂Te₃.", "With spin–orbit coupling a gap in r²SCAN+rVV10 is usually too narrow, so it needn't be nearer the real one than the gap without."], "caution": "Some of these results are doubtful; see the notes after them.", "structure": {"cell": {"a": 20.584, "b": 4.78, "c": 9.294, "beta": 106.03}, "sites": [["Sr", "4i", 0.1651, 0, 0.1063], ["Sr", "4i", 0.4955, 0, 0.7559], ["Bi", "2a", 0, 0, 0], ["I", "2c", 0, 0, 0.5], ["I", "4i", 0.3322, 0, 0.1509], ["I", "4i", 0.3278, 0, 0.6485]], "relaxed_in": "r²SCAN+rVV10", "starting_structure": "a calculated one from the Open Quantum Materials Database"}, "values": {"host_band_gap_eV": 2.7, "stable_charges": [3, 2, 1, 0], "further_charges_may_be_stable": true, "transition_levels": [{"charges": "+3/+2", "above_valence_band_eV": 0.33, "below_conduction_band_eV": 2.37}, {"charges": "+2/+1", "above_valence_band_eV": 0.74, "below_conduction_band_eV": 1.96}, {"charges": "+1/0", "above_valence_band_eV": 2.59, "below_conduction_band_eV": 0.11, "kind": "shallow donor"}]}, "ground_state": {"method": "r²SCAN+rVV10", "program": "our DFT code", "energy_above_hull_meV_per_atom": 7, "magnetic_order": "none"}, "repeats": [{"of": "the study of a defect in DD-RSH-CAM", "report": ["Our DFT code repeated one DD-RSH-CAM run for each charge that counts, on the structure that was picked from VASP's runs, with its own PAW files. Counting from the valence-band top, it has (+3/+2) at 0.32 eV (0.33 eV); (+2/+1) at 0.72 eV (0.74 eV); (+1/0) shallow, about 0.11 eV from the conduction-band bottom by a hydrogen-like model (shallow, about 0.11 eV from the conduction-band bottom by a hydrogen-like model). VASP's values are in brackets. Any hydrogen-like estimate comes from our DFT code's own mass. The gap, the step from the supercell's k-point to the true valence-band top and the permittivity weren't repeated. Our DFT code's orbitals weren't examined, so VASP's runs decide which states count. A shallow level is a hydrogen-like estimate, and the search for a deeper state wasn't repeated.", "VASP finds no acceptor level, and the states that our DFT code repeated give none."], "run_times": {"this_calculation": ["Our DFT code, DD-RSH-CAM single point, 4 runs (1 k-point): from 16 min (50 atoms) to 39 min (49 atoms, charged cell) on 16 vCPUs (Intel Xeon), summing to 1.8 h.", "pydefect, finite-size charge corrections, 3 runs: 2 to 3 s each on 4 vCPUs (Intel Xeon), summing to 7 s.", "Our DFT code, r²SCAN+rVV10 single point with band energies (10 atoms, 48 k-points, bands at 26 k-points): 10 s on 16 vCPUs (Intel Xeon).", "Together these used 29 vCPU-hours."]}}], "notes_on_the_results": {"notes": ["VASP then ran DD-RSH-CAM on three of the defect's structures and on the perfect cell, with the atoms held. Those are the states that were stable in r²SCAN or might become so, and the hybrid hasn't tested any other charge. The valence-band top is the perfect cell's highest level, moved by r²SCAN's step from its k-point to the true top, and the gap of 2.7 eV is DD-RSH-CAM's by our DFT code. These values leave out spin–orbit coupling, which narrows the ground state's gap by 0.28 eV. DD-RSH-CAM's share of exact exchange falls from 100% at short range to 24% at long range, which is the inverse of the crystal's electronic permittivity, and is half way between at 0.4 Å.", "As the Fermi level rises through the gap, the defect's charge goes from +3 to +2, then +1, then 0. (+3/+2) lies 0.33 eV above the valence-band top and 2.37 eV below the conduction-band bottom. (+2/+1) lies 0.74 eV above the valence-band top and 1.96 eV below the conduction-band bottom. (+1/0) is shallow: no supercell had that charge, and a hydrogen-like model with a calculated band mass of 0.42 free-electron masses binds it by roughly 0.11 eV. No negative state was found to be stable in the gap.", "Counting from the valence-band top, the study from r²SCAN+rVV10's energies, in HSE06's gap of 2.0 eV, has (+2/+1) at 0.32 eV; (+1/0) shallow, about 0.11 eV from the conduction-band bottom by a hydrogen-like model. That puts (+2/+1) 1.66 eV below HSE06's conduction-band bottom.", "At a charge of +3, one Sr atom nearby moves 1.4 Å away from the site, and then has 6 I at 3.18 to 3.59 Å, while one other Sr atom moves 1.4 Å away from the site. At a charge of +2, with one unpaired electron and 68% of the atoms' spin on two Bi and six Sr, its 6 nearest Sr (at first 3.28 Å away) move about 0.15 Å outwards. At a charge of +1, its 6 nearest Sr (at first 3.28 Å away) move by under 0.05 Å on average.", "No run was made at a charge of 0, so a deeper state there isn't ruled out. No run was made at a negative charge, since the search stops where PBEsol shows no level of the defect's own for more electrons, so such a state isn't ruled out. No search was made for a distortion that traps its electron on the host's atoms, and one so light is taken to stay free.", "The study in r²SCAN has these doubts, which the hybrid hasn't tested. With the Fermi level at the valence-band top, I on Bi's site and a distant vacancy of I together cost 1.3 eV less, so there this vacancy may turn into such a pair."]}, "run_times": {"this_property": ["Our DFT code, r²SCAN DFPT permittivity and Born charges with their ground state (10 atoms, 36 k-points, further k-points of its own for the field's response): 2.6 min on 16 vCPUs (Intel Xeon).", "Our DFT code, RPA@r²SCAN dielectric matrix at one q-point with its ground state (10 atoms, 3 k-points, 1,833 empty bands, 150 eV screening cutoff): 2.0 min on 16 vCPUs (Intel Xeon).", "Our DFT code, DD-RSH-CAM single point (10 atoms, 30 k-points): 3.1 min on 16 vCPUs (Intel Xeon).", "Our DFT code, DD-RSH-CAM's screened stand-in single point with band energies (10 atoms, 30 k-points, bands at 1 k-point): 4.3 min on 16 vCPUs (Intel Xeon).", "Our DFT code, r²SCAN single point, 2 runs (10 atoms): 7 s (24 k-points) and 32 s (96 k-points) on 4 vCPUs.", "Our DFT code, r²SCAN single point with band energies (10 atoms, 24 k-points, bands at 74 k-points): 14 s on 16 vCPUs (Intel Xeon).", "Our DFT code, r²SCAN single point with band energies, 2 runs (10 atoms): 13 s (48 k-points, bands at 4 k-points) and 30 s (24 k-points, bands at 37 k-points) on 4 vCPUs (Intel Xeon).", "Our DFT code, HSE06 single point with band energies (10 atoms, 30 k-points, bands at 2 k-points): 2.5 min on 16 vCPUs (Intel Xeon).", "Our DFT code, r²SCAN DFPT Γ-point phonons, permittivity and Born charges with their ground state (10 atoms, 36 k-points, further k-points of its own for the field's response): 2.2 min on 16 vCPUs (Intel Xeon).", "pydefect, finite-size charge corrections, 14 runs: 1 to 3 s each on 4 vCPUs, summing to 31 s.", "Its runs, timed or not, include those on the perfect crystal, and the semilocal search for the defect's structures."]}}